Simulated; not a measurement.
{"material": "monolayer WS₂ on 1T-TaSe₂", "family": "contacts to monolayer semiconductors", "design": {"channel": "WS2", "contact": "1T-TaSe2", "face": null}, "system": "monolayer WS₂ on 1T-TaSe₂", "channel": "WS₂", "contact": "1T-TaSe₂", "contact_structure": "1T", "contact_face": "(0001)", "method": "One unstrained sheet on a slab of the contact, relaxed in r²SCAN+rVV10 by our DFT code, with 0.1 eV of Gaussian smearing, from a structure that the learned potential PET-MAD had chosen and relaxed. The Fermi level and the electrostatic potential are from r²SCAN+rVV10 single points in our DFT code. The work of separation is from r²SCAN+rVV10 single points on the whole and its two parts, in our DFT code. The free sheet's HSE06 band edges, from our DFT code, with corrections for spin–orbit coupling and the k-mesh from r²SCAN+rVV10 in VASP 6.6.1 (our patched build), are placed by the electrostatic potential at the sheet's innermost atoms. The values are the cells' weighted mean. The contact's top face has distorted and its underside hasn't, so the change in the vacuum level is counted from that top face, with the sheet removed and the contact's atoms left in place. That face's work function is from a single point on each bare slab, in r²SCAN+rVV10 in our DFT code, and wasn't checked against experiment.", "check_against_measurements": {"summary": "Against published spectra of 18 monolayers on clean conductors (such as those of Bruix et al.), hole barriers were 0.20 eV off (root mean square, and 0.64 at worst), and the change from one channel to another 0.13 eV off, while three monolayer transistors' electron barriers (Xing et al. and Liu et al.) were 0.16 to 0.63 eV under the calculated ones. The change from one contact to another is much less sure: in those spectra it was 0.23 eV off, no better than predicting no change (0.20), and in devices, mostly of thicker flakes that were calculated as one sheet, it was 0.34 eV off against 0.42, a gain that rests on one laboratory's series, with only 5 of 14 large calculated changes measured at half their size or more. One more measured contact gave no result, as its relaxation didn't settle. A later comparison, with one spectrum each of MoSSe, WSSe, PtTe₂, phosphorene, arsenene and PbI₂ (such as that of Sakano et al.), was worse: their hole barriers were 0.38 eV off (0.73 for phosphorene), and a change of channel 0.41 eV, against 0.73 for predicting none. Beyond those, only the dichalcogenides of Mo and W, PtSe₂, InSe and GaSe were compared. The other properties, the metallic compounds and most of the other contacts weren't.", "properties": {"electron barrier": {"bar": "missed, with an error of 0.23 eV in a change of contact in spectra, against 0.20 for predicting no change, though it met the bar in devices and, over all the spectra, for a change of channel", "least_change_taken_as_resolved": "0.45 eV"}, "hole barrier": {"bar": "missed, with an error of 0.23 eV in a change of contact in spectra, against 0.20 for predicting no change, though it met the bar in devices and, over all the spectra, for a change of channel", "least_change_taken_as_resolved": "0.45 eV"}}, "failed": {"a barrier's change between two contacts, against spectra": "an error in a change of 0.23 eV, against a bar of 0.40 and 0.20 for predicting no change, though it beat that against devices"}}, "limits": "This is an ideal, clean and static contact to an undoped sheet, unlike a metal that is evaporated straight onto one. The free sheet's edges are moved rigidly, which leaves out the contact's screening of the gap and the mixing of their states. Barriers read from transistors can be far lower. Only pure Fe, Co and Ni have spin, and no charge density wave is looked for, though a contact's free top layer can relax into one. The sheet can shift one thin slab's work function by up to about 0.3 eV.", "definitions": "The electron barrier is the sheet's conduction edge less the Fermi level, and the hole barrier the Fermi level less its valence edge. The spacing is between the two facing planes of atoms. The work of separation parts the two without letting either relax.", "free_sheet": {"structure": "2H", "lattice_A": [3.17, 3.17], "ionisation_energy_eV": 5.89, "electron_affinity_eV": 3.823}, "values": {"electron_barrier_eV": 1.166, "hole_barrier_eV": 0.9, "work_function_of_slab_underside_eV": 4.829, "work_function_of_bare_top_face_eV": 5.083, "vacuum_level_change_on_adding_sheet_eV": -0.08, "rigid_work_of_separation_J_per_m2": 0.297, "spacing_between_outer_planes_A": 3.363}, "cells": [{"contact_thickness": "2 layers", "contact_strains": [0.0087, 0.0087], "area_A2": 139.2, "weight": 0.514, "values": {"electron_barrier_eV": 1.24, "hole_barrier_eV": 0.826, "work_function_of_slab_underside_eV": 4.84, "work_function_of_bare_top_face_eV": 5.18, "vacuum_level_change_on_adding_sheet_eV": -0.106, "rigid_work_of_separation_J_per_m2": 0.302, "spacing_between_outer_planes_A": 3.34}, "largest_force_eV_per_A": 0.027, "structure_from_learned_potential": {"cell_A": [[12.678, 0.0, 0.0], [-6.339, 10.98, 0.0], [0.0, 0.0, 30.192]], "symbols": ["W", "S", "S", "W", "S", "S", "W", "S", "S", "W", "S", "S", "W", "S", "S", "W", "S", "S", "W", "S", "S", "W", "S", "S", "W", "S", "S", "W", "S", "S", "W", "S", "S", "W", "S", "S", "W", "S", "S", "W", "S", "S", "W", "S", "S", "W", "S", "S", "Se", "Se", "Se", "Se", "Se", "Se", "Se", "Se", "Se", "Se", "Se", "Se", "Se", "Ta", "Ta", "Ta", "Ta", "Ta", "Ta", "Ta", "Ta", "Ta", "Ta", "Ta", "Ta", "Ta", "Se", "Se", "Se", "Se", "Se", "Se", "Se", "Se", "Se", "Se", "Se", "Se", "Se", "Se", "Se", "Se", "Se", "Se", "Se", "Se", "Se", "Se", "Se", "Se", "Se", "Se", "Ta", "Ta", "Ta", "Ta", "Ta", "Ta", "Ta", "Ta", "Ta", "Ta", "Ta", "Ta", "Ta", "Se", "Se", "Se", "Se", "Se", "Se", "Se", "Se", "Se", "Se", "Se", "Se", "Se"], "positions_A": [[0.428, 0.138, 21.614], [0.431, 1.968, 23.178], [0.431, 1.967, 20.053], [-1.154, 2.88, 21.619], [-1.148, 4.714, 23.179], [-1.153, 4.706, 20.056], [-2.734, 5.627, 21.621], [-2.737, 7.461, 23.179], [-2.733, 7.457, 20.055], [-4.321, 8.374, 21.614], [-4.325, 10.206, 23.176], [-4.322, 10.207, 20.051], [3.598, 0.144, 21.618], [3.596, 1.974, 23.184], [3.605, 1.98, 20.062], [2.014, 2.887, 21.616], [2.015, 4.718, 23.176], [2.02, 4.716, 20.051], [0.431, 5.629, 21.612], [0.43, 7.458, 23.176], [0.428, 7.461, 20.053], [-1.155, 8.377, 21.617], [-1.159, 10.206, 23.183], [-1.156, 10.212, 20.058], [6.766, 0.141, 21.627], [6.768, 1.971, 23.192], [6.771, 1.974, 20.073], [5.186, 2.89, 21.628], [5.184, 4.722, 23.184], [5.196, 4.717, 20.063], [3.601, 5.632, 21.615], [3.599, 7.46, 23.177], [3.603, 7.46, 20.054], [2.013, 8.373, 21.615], [2.013, 10.2, 23.184], [2.008, 10.206, 20.062], [9.936, 0.135, 21.622], [9.943, 1.966, 23.187], [9.935, 1.963, 20.066], [8.356, 2.883, 21.631], [8.36, 4.718, 23.188], [8.362, 4.708, 20.067], [6.776, 5.63, 21.623], [6.774, 7.463, 23.18], [6.778, 7.456, 20.054], [5.187, 8.372, 21.617], [5.186, 10.202, 23.18], [5.181, 10.199, 20.056], [0.058, -0.0, 16.818], [3.39, 0.773, 16.814], [1.043, 3.35, 16.653], [-1.487, 6.005, 16.652], [-3.924, 8.488, 16.835], [6.836, 1.62, 16.534], [4.326, 4.13, 16.65], [1.959, 6.749, 16.955], [-0.523, 9.242, 16.634], [10.311, 2.569, 16.556], [7.738, 5.129, 16.584], [5.361, 7.658, 16.648], [3.039, 10.113, 16.653], [1.528, 1.165, 15.031], [4.662, 1.976, 15.023], [2.376, 5.014, 15.108], [0.252, 7.231, 15.107], [-2.675, 9.888, 15.027], [8.313, 3.188, 15.046], [5.509, 5.696, 15.118], [3.252, 7.966, 15.113], [1.095, 10.377, 15.123], [-0.728, 4.182, 15.121], [-3.506, 6.81, 15.022], [7.013, 9.175, 15.037], [11.062, 0.498, 15.014], [-0.411, 2.043, 13.477], [2.882, 2.831, 13.502], [0.525, 5.384, 13.309], [-1.889, 7.915, 13.489], [-4.385, 10.418, 13.188], [6.269, 3.633, 13.561], [3.853, 6.189, 13.31], [1.5, 8.676, 13.326], [5.401, 0.176, 13.482], [9.789, 4.592, 13.538], [7.222, 7.059, 13.49], [4.893, 9.51, 13.505], [8.836, 1.09, 13.581], [0.0, 0.0, 10.232], [3.413, 0.845, 10.232], [0.975, 3.378, 10.232], [-1.463, 5.912, 10.232], [-3.901, 8.446, 10.232], [6.827, 1.689, 10.232], [4.389, 4.223, 10.232], [1.95, 6.757, 10.232], [-0.488, 9.29, 10.232], [10.24, 2.534, 10.232], [7.802, 5.068, 10.232], [5.364, 7.601, 10.232], [2.926, 10.135, 10.232], [1.463, 1.408, 8.616], [4.876, 2.252, 8.616], [2.438, 4.786, 8.616], [0.0, 7.32, 8.616], [-2.438, 9.854, 8.616], [8.29, 3.097, 8.616], [5.852, 5.631, 8.616], [3.413, 8.164, 8.616], [0.975, 10.698, 8.616], [-0.975, 3.941, 8.616], [-3.413, 6.475, 8.616], [6.827, 9.009, 8.616], [10.728, 0.563, 8.616], [-0.488, 1.971, 7.0], [2.926, 2.815, 7.0], [0.488, 5.349, 7.0], [-1.95, 7.883, 7.0], [-4.389, 10.417, 7.0], [6.339, 3.66, 7.0], [3.901, 6.194, 7.0], [1.463, 8.727, 7.0], [5.364, 0.282, 7.0], [9.752, 4.504, 7.0], [7.314, 7.038, 7.0], [4.876, 9.572, 7.0], [8.777, 1.126, 7.0]]}, "structure_after_dft": {"cell_A": [[12.678, 0.0, 0.0], [-6.339, 10.98, 0.0], [0.0, 0.0, 30.192]], "symbols": ["W", "S", "S", "W", "S", "S", "W", "S", "S", "W", "S", "S", "W", "S", "S", "W", "S", "S", "W", "S", "S", "W", "S", "S", "W", "S", "S", "W", "S", "S", "W", "S", "S", "W", "S", "S", "W", "S", "S", "W", "S", "S", "W", "S", "S", "W", "S", "S", "Se", "Se", "Se", "Se", "Se", "Se", "Se", "Se", "Se", "Se", "Se", "Se", "Se", "Ta", "Ta", "Ta", "Ta", "Ta", "Ta", "Ta", "Ta", "Ta", "Ta", "Ta", "Ta", "Ta", "Se", "Se", "Se", "Se", "Se", "Se", "Se", "Se", "Se", "Se", "Se", "Se", "Se", "Se", "Se", "Se", "Se", "Se", "Se", "Se", "Se", "Se", "Se", "Se", "Se", "Se", "Ta", "Ta", "Ta", "Ta", "Ta", "Ta", "Ta", "Ta", "Ta", "Ta", "Ta", "Ta", "Ta", "Se", "Se", "Se", "Se", "Se", "Se", "Se", "Se", "Se", "Se", "Se", "Se", "Se"], "positions_A": [[0.427, 0.153, 21.549], [0.431, 1.981, 23.114], [0.427, 1.982, 19.986], [-1.155, 2.895, 21.556], [-1.147, 4.728, 23.116], [-1.154, 4.72, 19.989], [-2.733, 5.643, 21.558], [-2.737, 7.478, 23.115], [-2.733, 7.471, 19.99], [-4.32, 8.392, 21.549], [-4.326, 10.221, 23.112], [-4.324, 10.225, 19.985], [3.596, 0.162, 21.554], [3.594, 1.99, 23.121], [3.605, 2.0, 20.0], [2.013, 2.903, 21.552], [2.015, 4.734, 23.111], [2.019, 4.731, 19.984], [0.431, 5.645, 21.546], [0.429, 7.474, 23.111], [0.424, 7.479, 19.986], [-1.156, 8.394, 21.552], [-1.163, 10.222, 23.12], [-1.158, 10.232, 19.993], [6.764, 0.159, 21.565], [6.766, 1.987, 23.134], [6.77, 1.993, 20.012], [5.186, 2.908, 21.567], [5.185, 4.741, 23.122], [5.198, 4.734, 19.999], [3.602, 5.648, 21.55], [3.599, 7.476, 23.112], [3.602, 7.478, 19.986], [2.012, 8.389, 21.549], [2.01, 10.213, 23.122], [2.002, 10.225, 19.998], [9.934, 0.15, 21.561], [9.944, 1.979, 23.128], [9.93, 1.978, 20.005], [8.356, 2.899, 21.573], [8.361, 4.735, 23.128], [8.363, 4.722, 20.006], [6.777, 5.648, 21.561], [6.775, 7.481, 23.116], [6.777, 7.472, 19.987], [5.187, 8.388, 21.551], [5.186, 10.215, 23.116], [5.175, 10.216, 19.992], [0.056, -0.014, 16.772], [3.397, 0.776, 16.776], [1.052, 3.338, 16.605], [-1.475, 5.969, 16.625], [-3.92, 8.477, 16.802], [6.831, 1.624, 16.496], [4.337, 4.149, 16.626], [1.957, 6.742, 16.892], [-0.53, 9.226, 16.591], [10.32, 2.548, 16.533], [7.745, 5.132, 16.566], [5.356, 7.654, 16.593], [3.01, 10.098, 16.627], [1.522, 1.18, 15.01], [4.692, 2.014, 14.99], [2.388, 5.016, 15.05], [0.246, 7.216, 15.056], [-2.645, 9.884, 15.015], [8.341, 3.205, 15.041], [5.558, 5.674, 15.072], [3.243, 7.966, 15.053], [1.068, 10.42, 15.08], [-0.752, 4.129, 15.08], [-3.476, 6.761, 14.994], [7.015, 9.129, 15.016], [11.002, 0.461, 14.981], [-0.435, 2.006, 13.44], [2.874, 2.831, 13.473], [0.519, 5.367, 13.274], [-1.882, 7.906, 13.459], [-4.384, 10.406, 13.212], [6.285, 3.633, 13.525], [3.861, 6.18, 13.27], [1.488, 8.678, 13.29], [5.389, 0.195, 13.428], [9.792, 4.576, 13.488], [7.256, 7.037, 13.441], [4.89, 9.481, 13.467], [8.826, 1.088, 13.551], [0.0, 0.0, 10.357], [3.413, 0.845, 10.357], [0.975, 3.378, 10.357], [-1.463, 5.912, 10.357], [-3.901, 8.446, 10.357], [6.827, 1.689, 10.357], [4.389, 4.223, 10.357], [1.95, 6.757, 10.357], [-0.488, 9.29, 10.357], [10.24, 2.534, 10.357], [7.802, 5.068, 10.357], [5.364, 7.601, 10.357], [2.926, 10.135, 10.357], [1.463, 1.408, 8.741], [4.876, 2.252, 8.741], [2.438, 4.786, 8.741], [0.0, 7.32, 8.741], [-2.438, 9.854, 8.741], [8.29, 3.097, 8.741], [5.852, 5.631, 8.741], [3.413, 8.164, 8.741], [0.975, 10.698, 8.741], [-0.975, 3.941, 8.741], [-3.413, 6.475, 8.741], [6.827, 9.009, 8.741], [10.728, 0.563, 8.741], [-0.488, 1.971, 7.116], [2.926, 2.815, 7.116], [0.488, 5.349, 7.116], [-1.95, 7.883, 7.116], [-4.389, 10.417, 7.116], [6.339, 3.66, 7.116], [3.901, 6.194, 7.116], [1.463, 8.727, 7.116], [5.364, 0.282, 7.116], [9.752, 4.504, 7.116], [7.314, 7.038, 7.116], [4.876, 9.572, 7.116], [8.777, 1.126, 7.116]]}}, {"contact_thickness": "2 layers", "contact_strains": [-0.0092, -0.0092], "area_A2": 165.3, "weight": 0.486, "values": {"electron_barrier_eV": 1.088, "hole_barrier_eV": 0.978, "work_function_of_slab_underside_eV": 4.817, "work_function_of_bare_top_face_eV": 4.981, "vacuum_level_change_on_adding_sheet_eV": -0.052, "rigid_work_of_separation_J_per_m2": 0.292, "spacing_between_outer_planes_A": 3.388}, "largest_force_eV_per_A": 0.038, "structure_from_learned_potential": {"cell_A": [[-11.093, 8.235, 0.0], [-1.585, -13.725, 0.0], [0.0, 0.0, 30.276]], "symbols": ["W", "S", "S", "W", "S", "S", "W", "S", "S", "W", "S", "S", "W", "S", "S", "W", "S", "S", "W", "S", "S", "W", "S", "S", "W", "S", "S", "W", "S", "S", "W", "S", "S", "W", "S", "S", "W", "S", "S", "W", "S", "S", "W", "S", "S", "W", "S", "S", "W", "S", "S", "W", "S", "S", "W", "S", "S", "Se", "Se", "Se", "Se", "Se", "Se", "Se", "Se", "Se", "Se", "Se", "Se", "Se", "Se", "Se", "Se", "Ta", "Ta", "Ta", "Ta", "Ta", "Ta", "Ta", "Ta", "Ta", "Ta", "Ta", "Ta", "Ta", "Ta", "Ta", "Ta", "Se", "Se", "Se", "Se", "Se", "Se", "Se", "Se", "Se", "Se", "Se", "Se", "Se", "Se", "Se", "Se", "Se", "Se", "Se", "Se", "Se", "Se", "Se", "Se", "Se", "Se", "Se", "Se", "Se", "Se", "Se", "Se", "Ta", "Ta", "Ta", "Ta", "Ta", "Ta", "Ta", "Ta", "Ta", "Ta", "Ta", "Ta", "Ta", "Ta", "Ta", "Ta", "Se", "Se", "Se", "Se", "Se", "Se", "Se", "Se", "Se", "Se", "Se", "Se", "Se", "Se", "Se", "Se"], "positions_A": [[-15.798, -13.25, 21.713], [-15.795, -11.418, 23.274], [-15.794, -11.424, 20.151], [-17.378, -10.502, 21.714], [-17.381, -8.671, 23.275], [-17.378, -8.673, 20.149], [-18.966, -7.759, 21.712], [-18.965, -5.927, 23.273], [-18.968, -5.934, 20.149], [-11.044, -15.994, 21.714], [-11.043, -14.161, 23.276], [-11.046, -14.161, 20.16], [-12.63, -13.246, 21.714], [-12.627, -11.416, 23.274], [-12.622, -11.416, 20.151], [-14.212, -10.504, 21.71], [-14.214, -8.674, 23.274], [-14.215, -8.673, 20.151], [-15.798, -7.757, 21.712], [-15.799, -5.926, 23.274], [-15.794, -5.925, 20.152], [-17.383, -5.012, 21.708], [-17.382, -3.183, 23.271], [-17.38, -3.184, 20.144], [-18.964, -2.268, 21.709], [-18.966, -0.439, 23.274], [-18.967, -0.433, 20.15], [-9.457, -13.249, 21.713], [-9.455, -11.417, 23.274], [-9.452, -11.421, 20.152], [-11.04, -10.504, 21.712], [-11.041, -8.675, 23.275], [-11.041, -8.677, 20.15], [-12.628, -7.763, 21.714], [-12.627, -5.93, 23.276], [-12.624, -5.936, 20.161], [-14.212, -5.014, 21.714], [-14.213, -3.183, 23.274], [-14.204, -3.185, 20.149], [-15.797, -2.271, 21.709], [-15.797, -0.441, 23.275], [-15.799, -0.441, 20.154], [-17.382, 0.476, 21.714], [-17.38, 2.308, 23.276], [-17.374, 2.31, 20.161], [-9.458, -7.759, 21.712], [-9.457, -5.929, 23.276], [-9.453, -5.928, 20.151], [-11.041, -5.015, 21.714], [-11.043, -3.183, 23.276], [-11.041, -3.186, 20.151], [-12.627, -2.269, 21.712], [-12.629, -0.438, 23.275], [-12.628, -0.438, 20.149], [-7.872, -5.012, 21.714], [-7.872, -3.182, 23.276], [-7.874, -3.183, 20.151], [-8.348, 6.225, 16.885], [-8.753, 2.797, 16.75], [-5.538, 4.171, 16.695], [-9.092, -0.747, 16.74], [-5.982, 0.675, 16.68], [-2.731, 2.027, 16.69], [-9.506, -4.12, 16.873], [-6.362, -2.802, 16.872], [-3.195, -1.434, 16.751], [0.046, 0.044, 16.75], [-6.793, -6.16, 16.763], [-3.559, -4.721, 16.837], [-0.313, -3.478, 16.83], [-3.892, -8.229, 16.757], [-0.864, -6.908, 16.846], [-1.131, -10.287, 16.884], [-7.623, 4.586, 15.122], [-8.168, 0.966, 15.152], [-4.743, 2.316, 15.133], [-8.256, -2.726, 15.118], [-5.31, -1.342, 15.123], [-1.893, -0.013, 15.158], [-8.919, -5.917, 15.12], [-5.532, -4.602, 15.144], [-2.161, -3.257, 15.159], [-10.294, 6.405, 15.138], [-5.77, -7.804, 15.162], [-2.833, -6.436, 15.155], [-10.846, 2.796, 15.156], [-2.917, -10.096, 15.125], [-11.102, -0.446, 15.139], [-11.352, -3.716, 15.122], [-7.89, -7.73, 13.53], [-6.773, 2.552, 13.583], [-5.094, -9.805, 13.578], [-7.184, -0.92, 13.526], [-3.965, 0.41, 13.59], [-2.346, -11.937, 13.532], [-7.518, -4.43, 13.448], [-4.303, -2.997, 13.526], [-1.157, -1.648, 13.402], [-10.765, -5.671, 13.448], [-4.719, -6.361, 13.391], [-1.581, -5.03, 13.394], [-9.552, 4.54, 13.517], [-1.983, -8.409, 13.508], [-9.955, 1.141, 13.392], [-10.225, -2.24, 13.445], [-8.32, 6.176, 10.294], [-8.716, 2.745, 10.294], [-5.547, 4.117, 10.294], [-9.112, -0.686, 10.294], [-5.943, 0.686, 10.294], [-2.773, 2.059, 10.294], [-9.509, -4.117, 10.294], [-6.339, -2.745, 10.294], [-3.17, -1.372, 10.294], [0.0, 0.0, 10.294], [-6.735, -6.176, 10.294], [-3.566, -4.804, 10.294], [-0.396, -3.431, 10.294], [-3.962, -8.235, 10.294], [-0.792, -6.862, 10.294], [-1.189, -10.293, 10.294], [-7.528, 4.346, 8.649], [-7.924, 0.915, 8.649], [-4.754, 2.287, 8.649], [-8.32, -2.516, 8.649], [-5.15, -1.144, 8.649], [-1.981, 0.229, 8.649], [-8.716, -5.947, 8.649], [-5.547, -4.575, 8.649], [-2.377, -3.202, 8.649], [-10.301, 6.405, 8.649], [-5.943, -8.006, 8.649], [-2.773, -6.634, 8.649], [-10.697, 2.974, 8.649], [-3.17, -10.065, 8.649], [-11.093, -0.458, 8.649], [-11.49, -3.889, 8.649], [-7.924, -7.777, 7.0], [-6.735, 2.516, 7.0], [-5.15, -9.836, 7.0], [-7.132, -0.915, 7.0], [-3.962, 0.458, 7.0], [-2.377, -11.895, 7.0], [-7.528, -4.346, 7.0], [-4.358, -2.974, 7.0], [-1.189, -1.601, 7.0], [-10.697, -5.719, 7.0], [-4.754, -6.405, 7.0], [-1.585, -5.032, 7.0], [-9.509, 4.575, 7.0], [-1.981, -8.464, 7.0], [-9.905, 1.144, 7.0], [-10.301, -2.287, 7.0]]}, "structure_after_dft": {"cell_A": [[-11.093, 8.235, 0.0], [-1.585, -13.725, 0.0], [0.0, 0.0, 30.276]], "symbols": ["W", "S", "S", "W", "S", "S", "W", "S", "S", "W", "S", "S", "W", "S", "S", "W", "S", "S", "W", "S", "S", "W", "S", "S", "W", "S", "S", "W", "S", "S", "W", "S", "S", "W", "S", "S", "W", "S", "S", "W", "S", "S", "W", "S", "S", "W", "S", "S", "W", "S", "S", "W", "S", "S", "W", "S", "S", "Se", "Se", "Se", "Se", "Se", "Se", "Se", "Se", "Se", "Se", "Se", "Se", "Se", "Se", "Se", "Se", "Ta", "Ta", "Ta", "Ta", "Ta", "Ta", "Ta", "Ta", "Ta", "Ta", "Ta", "Ta", "Ta", "Ta", "Ta", "Ta", "Se", "Se", "Se", "Se", "Se", "Se", "Se", "Se", "Se", "Se", "Se", "Se", "Se", "Se", "Se", "Se", "Se", "Se", "Se", "Se", "Se", "Se", "Se", "Se", "Se", "Se", "Se", "Se", "Se", "Se", "Se", "Se", "Ta", "Ta", "Ta", "Ta", "Ta", "Ta", "Ta", "Ta", "Ta", "Ta", "Ta", "Ta", "Ta", "Ta", "Ta", "Ta", "Se", "Se", "Se", "Se", "Se", "Se", "Se", "Se", "Se", "Se", "Se", "Se", "Se", "Se", "Se", "Se"], "positions_A": [[-15.794, -13.262, 21.705], [-15.79, -11.431, 23.269], [-15.789, -11.437, 20.146], [-17.372, -10.512, 21.706], [-17.378, -8.681, 23.267], [-17.373, -8.684, 20.139], [-18.962, -7.771, 21.699], [-18.961, -5.939, 23.26], [-18.964, -5.946, 20.134], [-11.04, -16.002, 21.696], [-11.039, -14.173, 23.262], [-11.044, -14.167, 20.144], [-12.625, -13.254, 21.702], [-12.619, -11.424, 23.265], [-12.618, -11.421, 20.141], [-14.207, -10.512, 21.703], [-14.209, -8.681, 23.266], [-14.219, -8.681, 20.144], [-15.795, -7.764, 21.704], [-15.793, -5.93, 23.261], [-15.792, -5.933, 20.138], [-17.379, -5.022, 21.694], [-17.378, -3.192, 23.254], [-17.377, -3.194, 20.123], [-18.959, -2.276, 21.69], [-18.965, -0.448, 23.255], [-18.963, -0.442, 20.126], [-9.452, -13.259, 21.699], [-9.447, -11.427, 23.258], [-9.449, -11.431, 20.134], [-11.033, -10.512, 21.699], [-11.035, -8.681, 23.258], [-11.041, -8.686, 20.129], [-12.624, -7.771, 21.698], [-12.62, -5.938, 23.258], [-12.624, -5.945, 20.137], [-14.205, -5.021, 21.696], [-14.206, -3.192, 23.257], [-14.201, -3.192, 20.129], [-15.792, -2.282, 21.692], [-15.797, -0.454, 23.261], [-15.796, -0.45, 20.139], [-17.379, 0.467, 21.698], [-17.378, 2.297, 23.263], [-17.367, 2.301, 20.144], [-9.454, -7.767, 21.69], [-9.453, -5.938, 23.254], [-9.45, -5.937, 20.125], [-11.037, -5.024, 21.691], [-11.038, -3.196, 23.256], [-11.038, -3.192, 20.128], [-12.621, -2.277, 21.695], [-12.622, -0.452, 23.264], [-12.625, -0.444, 20.135], [-7.868, -5.022, 21.695], [-7.872, -3.194, 23.259], [-7.87, -3.191, 20.132], [-8.382, 6.201, 16.724], [-8.804, 2.735, 16.726], [-5.561, 4.121, 16.553], [-9.164, -0.716, 16.711], [-6.023, 0.601, 16.677], [-2.737, 2.03, 16.626], [-9.48, -4.101, 16.792], [-6.321, -2.821, 16.841], [-3.197, -1.481, 16.771], [0.008, 0.004, 16.648], [-6.732, -6.144, 16.73], [-3.538, -4.816, 16.897], [-0.443, -3.494, 16.873], [-3.926, -8.193, 16.728], [-0.845, -6.83, 16.886], [-1.158, -10.25, 16.773], [-7.742, 4.371, 15.097], [-8.163, 0.906, 15.07], [-4.763, 2.086, 15.127], [-8.17, -2.546, 15.11], [-5.168, -1.381, 15.074], [-2.021, -0.041, 15.114], [-8.736, -5.881, 15.092], [-5.316, -4.537, 15.112], [-2.34, -3.394, 15.085], [-10.506, 6.211, 15.126], [-5.825, -7.818, 15.09], [-2.698, -6.452, 15.08], [-10.918, 2.943, 15.082], [-3.012, -9.918, 15.062], [-11.188, -0.227, 15.113], [-11.342, -3.739, 15.087], [-7.94, -7.782, 13.532], [-6.773, 2.513, 13.522], [-5.149, -9.844, 13.569], [-7.124, -0.895, 13.465], [-3.968, 0.386, 13.442], [-2.373, -11.919, 13.582], [-7.472, -4.358, 13.489], [-4.312, -3.009, 13.345], [-1.23, -1.681, 13.37], [-10.752, -5.734, 13.558], [-4.713, -6.37, 13.372], [-1.603, -5.03, 13.254], [-9.588, 4.55, 13.396], [-1.983, -8.391, 13.374], [-9.972, 1.195, 13.35], [-10.256, -2.2, 13.492], [-8.32, 6.176, 10.361], [-8.716, 2.745, 10.361], [-5.547, 4.117, 10.361], [-9.112, -0.686, 10.361], [-5.943, 0.686, 10.361], [-2.773, 2.059, 10.361], [-9.509, -4.117, 10.361], [-6.339, -2.745, 10.361], [-3.17, -1.372, 10.361], [0.0, 0.0, 10.361], [-6.735, -6.176, 10.361], [-3.566, -4.804, 10.361], [-0.396, -3.431, 10.361], [-3.962, -8.235, 10.361], [-0.792, -6.862, 10.361], [-1.189, -10.293, 10.361], [-7.528, 4.346, 8.719], [-7.924, 0.915, 8.719], [-4.754, 2.287, 8.719], [-8.32, -2.516, 8.719], [-5.15, -1.144, 8.719], [-1.981, 0.229, 8.719], [-8.716, -5.947, 8.719], [-5.547, -4.575, 8.719], [-2.377, -3.202, 8.719], [-10.301, 6.405, 8.719], [-5.943, -8.006, 8.719], [-2.773, -6.634, 8.719], [-10.697, 2.974, 8.719], [-3.17, -10.065, 8.719], [-11.093, -0.458, 8.719], [-11.49, -3.889, 8.719], [-7.924, -7.777, 7.067], [-6.735, 2.516, 7.067], [-5.15, -9.836, 7.067], [-7.132, -0.915, 7.067], [-3.962, 0.458, 7.067], [-2.377, -11.895, 7.067], [-7.528, -4.346, 7.067], [-4.358, -2.974, 7.067], [-1.189, -1.601, 7.067], [-10.697, -5.719, 7.067], [-4.754, -6.405, 7.067], [-1.585, -5.032, 7.067], [-9.509, 4.575, 7.067], [-1.981, -8.464, 7.067], [-9.905, 1.144, 7.067], [-10.301, -2.287, 7.067]]}}], "notes_on_the_results": {"notes": ["in the first cell, the contact's top layer has distorted, by up to 0.31 Å, as in a charge density wave that fits this cell or by the sheet's pull, while the slab's bottom was held flat, so the barriers include any change that this makes in the contact", "in the second cell, the contact's top layer has distorted, by up to 0.27 Å, as in a charge density wave that fits this cell or by the sheet's pull, while the slab's bottom was held flat, so the barriers include any change that this makes in the contact"]}, "run_times": ["starting structure from the learned potential PET-MAD, 2 runs (126 to 153 atoms): 114 to 122 s each on 16 vCPUs (AMD EPYC).", "r²SCAN+rVV10 relaxation in our DFT code, 2 runs (126 to 153 atoms): 856 to 3,541 s each on 60 vCPUs (AMD EPYC).", "r²SCAN+rVV10 single point in our DFT code, 2 runs (126 to 153 atoms): 243 to 252 s each on 60 vCPUs (AMD EPYC).", "r²SCAN+rVV10 single points on the whole and its two parts in our DFT code, 2 runs (126 to 153 atoms): 259 to 457 s each on 60 vCPUs (AMD EPYC).", "single point in r²SCAN+rVV10, in our DFT code (78 atoms): 675 s on 16 vCPUs (Intel Xeon).", "single point in r²SCAN+rVV10, in our DFT code (96 atoms): 107 s on 32 vCPUs (AMD EPYC)."]}